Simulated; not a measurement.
{"formula": "BaCu3F9", "space_group": "Amm2", "property": "orbital make-up of the electronic states", "method": {"name": "r²SCAN, with Löwdin's projections of the states", "program": "our DFT code", "known_error": "In our tests on 61 crystals, our DFT code and VASP agreed within 0.05 eV on a centre and 1 point on a share nine times in ten, but another choice of orbitals often changes a share by 10 to 60% of itself, and typically moves a centre by 0.1 eV, or by 0.3 for an early metal's d and 0.7 for a metal's p."}, "notes": ["Our DFT code projects the states on free atoms' orbitals, made orthogonal by Löwdin's method, and our own script averages over energy, so counts and shares are approximate.", "A shell's centre is the mean energy of the middle 80% of its filled states, over all its element's atoms, and its marks are the means around their 10% and 90% points. Its count includes its share of the bonds, so a formally empty shell has one too.", "What a shell has below the lowest energy that is counted, as in the 2s bands of N, O and F, is left out, so its count can be short.", "Energies are from the valence-band top, and states are counted down to −12 eV, or −17 for Ba 5p. A shell may have gaps between its marks, so its centre is a mean and needn't be a level. Weight in a distant band can pull a mark far out, and the centre too.", "The shares of the highest filled and the lowest empty state are means over any states that are degenerate with them. Those within 0.3 eV can differ, since a flatter band nearby can outweigh that state.", "The rest of the states lies in shells that aren't named, such as most elements' outer s, or in no orbital, as between the atoms. Most metals' empty p shells aren't projected on, so their neighbours' counts and shares take in part of that weight.", "The empty d shell of Ba is projected on for the shares, and not for the counts.", "The d shell of Ba is wide enough to take in part of the neighbours' states, so its weight in the filled states can be too high.", "These states are calculated without spin–orbit coupling, which would split Ba 5p.", "The remaining notes are on the crystal's structure and ground state.", "r²SCAN can choose the wrong magnetic order, or give one to a crystal that really has none."], "caution": "The crystal's structure or ground state is in some doubt; see the notes after the results.", "values": {"filled_shells": {"Ba 5p": {"electrons_per_atom": 6.0, "centre_eV": -12.23, "lower_mark_eV": -12.6, "upper_mark_eV": -12.0}, "Cu 3d": {"electrons_per_atom": 8.9, "centre_eV": -3.01, "lower_mark_eV": -5.9, "upper_mark_eV": -1.2}, "F 2p": {"electrons_per_atom": 5.7, "centre_eV": -4.18, "lower_mark_eV": -6.4, "upper_mark_eV": -2.1}}, "shares_within_0.3_eV_of_the_valence_band_top_percent": {"Cu 3d": 73, "F 2p": 23, "the rest": 4}, "shares_within_0.3_eV_of_the_conduction_band_bottom_percent": {"Cu 3d": 66, "F 2p": 31, "the rest": 2}, "shares_of_the_highest_filled_state_percent": {"Cu 3d": 69, "F 2p": 27, "the rest": 3}, "shares_of_the_lowest_empty_state_percent": {"Cu 3d": 69, "F 2p": 27, "the rest": 3}}, "structure": {"cell": {"a": 3.815, "b": 13.177, "c": 7.104}, "sites": [["Ba", "2a", 0, 0, 0], ["Cu", "2b", 0.5, 0, 0.4287], ["Cu", "4e", 0.5, 0.2481, 0.6727], ["F", "2a", 0, 0, 0.4033], ["F", "4d", 0, 0.2422, 0.1737], ["F", "4e", 0.5, 0.0917, 0.2058], ["F", "4e", 0.5, 0.0978, 0.6214], ["F", "4e", 0.5, 0.198, 0.9224]], "relaxed_in": "r²SCAN", "starting_structure": "a calculated one from the Alexandria database"}, "ground_state": {"method": "r²SCAN", "program": "our DFT code", "energy_above_hull_meV_per_atom": 99, "magnetic_order": "antiferromagnetic"}, "notes_on_the_results": {"notes": ["The highest energy at which Ba 5p holds most of the states is −12.03 eV, and the next band begins 4.45 eV above that.", "The remaining notes are on the crystal's structure and ground state.", "The crystal's relaxation began in space group P6/mmm with 13 atoms in the primitive cell, and didn't keep that symmetry.", "Against the structure on which the magnetic orders were first compared, the lowest one's relaxation strains the crystal by up to 5.3% and shifts atoms by up to 0.54 Å.", "Without a U, the gap in r²SCAN of a compound with moments on an open d shell can be several times too narrow."]}, "run_times": {"this_property": ["Our DFT code, r²SCAN single point with density of states, 2 runs (26 atoms, 5×5×5 k-mesh, 9×9×9 k-mesh for the density of states, spin-polarised): 2.1 to 2.2 min each on 16 vCPUs (AMD EPYC).", "Of these, the runs added for the analysis of the shells (methods run: r²SCAN) used 34 vCPU-minutes.", "Of these, the runs added for the analysis of the band edges (methods run: r²SCAN) used 35 vCPU-minutes.", "A calculation may also rest on runs that weren't added for it."]}}